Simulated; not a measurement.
{"formula": "Sr8Au2P", "space_group": "P-1", "property": "plasma frequency and Fermi velocity", "method": {"name": "r²SCAN", "program": "The DFT code and BoltzTraP2 26.3.1", "known_error": "In our tests on 28 metals, its plasma frequencies missed the measured ones by 13% in the median and were mostly too high, most of all in the magnets Fe and FeSn, at 1.7 and 2.6 times the measured."}, "notes": ["BoltzTraP2 interpolated the bands from 631 irreducible k-points. The sums over the Fermi surface are at 300 K, without spin–orbit coupling. The plasma frequency is Drude's, unscreened. All electrons are taken to have one mean free path λ, which isn't calculated. Correlations that make electrons heavier are left out.", "These are the figures of the magnetic order that is given, and can change much with that order."], "caution": "The crystal's structure or ground state is in some doubt; see the notes after the results.", "values": {"plasma_frequency_eV": 1.43, "rms_fermi_velocity_1e5_m_per_s": 2.53, "resistivity_times_mean_free_path_1e-16_ohm_m2": 65.4, "lowest_plasma_frequency_eV": 0.96, "highest_plasma_frequency_eV": 1.8, "resistivity_times_mean_free_path_along_best_axis_1e-16_ohm_m2": 44.5, "resistivity_times_mean_free_path_along_worst_axis_1e-16_ohm_m2": 125}, "structure": {"cell": {"a": 6.924, "b": 8.092, "c": 8.761, "alpha": 103.29, "beta": 91.66, "gamma": 97.41}, "sites": [["Sr", "2i", 0.2005, 0.8183, 0.7202], ["Sr", "2i", 0.2292, 0.8589, 0.2236], ["Sr", "2i", 0.2687, 0.3319, 0.0676], ["Sr", "2i", 0.319, 0.3321, 0.5839], ["Au", "2i", 0.1286, 0.5487, 0.3825], ["P", "1a", 0, 0, 0]], "relaxed_in": "r²SCAN", "starting_structure": "a calculated one from the Alexandria database"}, "ground_state": {"method": "r²SCAN", "program": "dft", "energy_above_hull_meV_per_atom": null, "magnetic_order": "antiferromagnetic"}, "notes_on_the_results": {"notes": ["The plasma frequency is 1.80 eV at 15° from [10−1], 1.41 at 15° from [1−10] and 0.96 at 8° from [111], with a root mean square of 1.43. On their own k-mesh, these sums have 0.53 states per eV and atom at the Fermi level.", "The resistivity times λ is 44.5 × 10⁻¹⁶ Ω m² at 17° from [10−1], 65.2 at 15° from [1−10] and 125 at 8° from [111], with a harmonic mean of 65.4.", "The remaining notes are on the crystal's structure and ground state.", "The spin density's absolute value adds up to 2.91 μB per formula unit, and the moments within atomic spheres, without their signs, to 0.11. Before it's relaxed, this state lies 7.1 meV per atom below the one without spin. Another pattern of the spins is too close in energy to rank, so the pattern is in doubt, and with it the bands near the Fermi level. DFT often gives a metal weak moments that the real one lacks, so this one's may not be real.", "The lowest ferrimagnetic state lies 3.9 meV per atom above this one, with the full k-points and before either is relaxed.", "A further run with spin–orbit coupling ended with markedly other moments than the ground state's, which may or may not be the coupling's doing.", "The energy above the hull has no value, since the competing phases weren't searched for spins that no one atom holds, which could lower them too. The crystal's state without spin lies at least 74 meV per atom above the hull, by our list of measured and predicted phases in the same method, and perhaps much more."]}, "run_times": {"this_property": ["r²SCAN single point with band energies, 5 runs (11 atoms, 200 k-points, spin-polarised): from 3.8 min (bands at 244 k-points) to 12 min (bands at 631 k-points) on 16 vCPUs (Intel Xeon), summing to 35 min.", "BoltzTraP2, band interpolation and Boltzmann transport, 3 runs (11 atoms): from 5 s (12 bands, 86 irreducible k-points) to 9 s (14 bands, 631 irreducible k-points) on 16 vCPUs, summing to 19 s.", "Together these used 9.3 vCPU-hours."]}}